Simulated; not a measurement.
{"material": "amorphous Si₇₇La₂₃ oxynitride with 61% N", "family": "silicate glasses and oxynitrides", "design": {"base": "Si", "second": "La", "second_percent": 23, "third": null, "third_percent": 0, "fourth": null, "fourth_percent": 0, "nitrogen": 61}, "nominal_atomic_percent": {"La": 9.41, "N": 36.05, "O": 23.05, "Si": 31.5}, "method": "One cell of this glass, which learned potentials quenched from the melt and DFT then relaxed. One cell's values scatter about the glass's. Springs kept the hot anions from pairing. So fast a quench leaves more disorder than a real glass has, and the composition may really crystallise or unmix. VASP then calculated the cells in r²SCAN+rVV10 at one k-point, without spin. A cell counts as relaxed if no force is over 0.15 eV/Å. A learned potential proposes how the ions follow a strain or a field, and directions in which it slides are pinned. That can leave one cell's modulus a fifth too high. The moduli are Voigt's averages, an upper bound. Neighbours are counted within 1.32 times the cation's usual distance to its three nearest anions, and their means are over the cations. The mean bond length averages each kind of bond's median. The formation energy is from the elements' crystals and molecules, whose runs had their own cutoff and k-meshes, with no correction. ε∞ and the Born charges are plain r²SCAN's. The spectrum is VASP's r²SCAN+U, with a U of 3 eV on La's 4f shell, in Dudarev's form. It is of independent electrons on a 2×2×2 mesh, with the empty bands raised by HSE06's shift from r²SCAN+U's levels. Tauc's line is fitted where α is 30,000 to 200,000 per cm, and no gap is given where it ends well below the cells' lowest transitions. The index is at 633 nm, from ε∞ in a finite field, with that spectrum's dispersion.", "check_against_measurements": {"summary": "Against measurements on dense films and bulk glasses of oxides and oxynitrides, this method's mean error, and its root-mean-square error in a change, were: density 1% low and 5% (45 cases); Young's modulus 18% low and 21% (29 cases); index 1% high and 3% (34 cases); dielectric constant κ 3% low and 37% (76 cases); Tauc gap 13% low and 23% (31 cases, and 1 with no value). Over amorphous materials of all sorts, they were 1% high and 2% for 50 bond lengths, and 1% high and 13% for 53 coordination numbers. No formation energy or thermal conductivity was compared. Those cases had no U on La, so the Tauc gap and the index with it haven't been compared with measurements.", "properties": {"density": {"bar": "met", "least_change_taken_as_resolved": "12%"}, "Young's modulus": {"bar": "missed, with an error in a change of 21% (23% among films), against a bar of 11% and 64% for predicting no change", "least_change_taken_as_resolved": "26%"}, "refractive index": {"bar": "missed, with an error in a change of 4.1% among films, against a bar of 3.5% and 19% for predicting no change", "least_change_taken_as_resolved": "7%"}, "dielectric constant κ": {"bar": "missed, with an error in a change of 37% (45% among films), against a bar of 15% and 90% for predicting no change", "least_change_taken_as_resolved": "45%"}, "Tauc gap": {"bar": "missed, with an error in a change of 23%, against a bar of 9% and 39% for predicting no change", "least_change_taken_as_resolved": "26%"}, "mean bond length": {"bar": "missed, with an error in a change of 2.7% among films, against a bar of 2% and 22% for predicting no change", "least_change_taken_as_resolved": "4%"}, "mean coordination number": {"bar": "missed, with an error in a change of 13% (15% among films), against a bar of 10% and 69% for predicting no change", "least_change_taken_as_resolved": "17%"}}}, "atoms_in_the_cell": {"La": 9, "N": 37, "O": 22, "Si": 32}, "density_g_per_cm3": 3.824, "youngs_modulus_gpa": 130.935, "mean_coordination": 4.634, "mean_bond_length_angstrom": 2.005, "formation_energy_ev_per_atom": -1.921, "static_dielectric_constant": 11.485, "refractive_index": 1.967, "tauc_gap_ev": 4.298, "bulk_modulus_gpa": 98.714, "shear_modulus_gpa": 51.189, "electronic_dielectric_constant": 3.752, "hse06_gap_between_levels_at_gamma_ev": 4.098, "failures": [], "structure_from_the_learned_potential": {"cubic_cell_side_angstrom": 10.946, "positions_angstrom": {"La": [[3.381, 5.646, 0.933], [8.214, 1.549, 0.015], [6.651, 1.994, 7.428], [3.76, 0.048, 1.46], [1.417, 10.497, 9.405], [7.718, 9.582, 3.045], [1.217, 5.434, 6.579], [3.379, 8.073, 4.579], [10.831, 6.409, 10.289]], "N": [[1.097, 6.473, 4.032], [0.66, 10.592, 5.496], [4.999, 7.2, 6.112], [7.721, 6.243, 6.033], [4.027, 2.701, 7.989], [10.89, 5.0, 1.936], [9.892, 5.15, 5.798], [0.33, 4.006, 8.227], [10.147, 9.632, 7.776], [9.565, 1.653, 8.449], [7.391, 8.464, 7.348], [3.489, 10.448, 5.174], [3.412, 9.205, 8.74], [9.523, 0.14, 3.406], [5.959, 9.368, 10.207], [3.88, 4.497, 5.792], [9.76, 6.808, 7.973], [5.157, 1.853, 5.689], [9.336, 2.516, 1.969], [8.432, 4.26, 8.042], [0.408, 3.688, 4.28], [2.562, 3.946, 3.204], [5.993, 2.068, 1.198], [8.642, 5.291, 1.003], [5.917, 5.547, 7.821], [8.07, 0.157, 6.559], [0.438, 9.132, 3.069], [10.209, 3.443, 10.425], [2.399, 2.132, 5.554], [8.644, 4.718, 3.689], [1.666, 8.192, 6.692], [9.278, 7.135, 3.427], [1.813, 1.98, 9.76], [5.648, 10.708, 7.731], [6.653, 3.252, 9.734], [1.47, 0.963, 3.494], [5.698, 4.932, 0.792]], "O": [[4.035, 3.111, 10.688], [4.898, 0.862, 3.344], [1.211, 7.399, 1.104], [6.879, 7.408, 1.059], [3.177, 6.314, 7.866], [9.124, 2.382, 4.902], [5.581, 9.444, 1.93], [4.043, 0.528, 9.846], [1.372, 7.72, 9.275], [7.384, 5.984, 9.861], [8.099, 10.142, 0.773], [8.711, 8.384, 9.785], [7.264, 1.47, 3.433], [4.138, 6.024, 3.372], [10.304, 8.287, 5.367], [2.979, 9.027, 2.413], [4.257, 7.59, 0.381], [8.128, 10.748, 9.231], [6.128, 10.091, 5.123], [1.512, 10.094, 0.658], [5.257, 3.527, 3.482], [1.66, 4.755, 10.477]], "Si": [[0.158, 10.725, 3.784], [9.783, 3.288, 8.64], [4.47, 5.77, 6.916], [4.918, 0.349, 4.988], [1.063, 4.946, 3.279], [7.67, 9.56, 10.261], [8.727, 6.054, 4.752], [6.486, 7.037, 6.868], [8.889, 1.69, 3.392], [9.826, 3.846, 1.089], [1.705, 2.609, 4.046], [5.579, 8.398, 0.667], [0.99, 3.46, 9.751], [5.62, 3.363, 0.16], [2.142, 0.454, 5.137], [5.876, 2.146, 2.866], [6.969, 4.722, 8.92], [0.294, 9.166, 6.411], [3.842, 2.731, 6.342], [6.802, 10.015, 6.737], [4.799, 10.103, 9.016], [3.482, 2.146, 9.444], [7.067, 5.844, 0.512], [9.742, 3.838, 4.706], [8.992, 8.285, 8.129], [4.067, 4.547, 3.985], [8.954, 5.618, 7.139], [9.12, 0.168, 7.839], [1.513, 8.841, 1.724], [2.541, 7.904, 8.151], [10.879, 7.732, 3.921], [9.348, 5.688, 2.463]]}}, "structure_relaxed_by_dft": {"cubic_cell_side_angstrom": 10.945, "positions_angstrom": {"La": [[3.371, 5.654, 0.9], [8.225, 1.539, 0.011], [6.659, 2.013, 7.424], [3.749, 0.086, 1.45], [1.439, 10.545, 9.357], [7.709, 9.543, 3.037], [1.166, 5.567, 6.645], [3.385, 8.093, 4.554], [10.778, 6.408, 10.325]], "N": [[1.113, 6.478, 4.04], [0.659, 10.584, 5.49], [5.025, 7.193, 6.068], [7.74, 6.25, 6.037], [4.026, 2.739, 7.988], [10.877, 5.003, 1.947], [9.888, 5.114, 5.82], [0.318, 4.004, 8.211], [10.155, 9.63, 7.777], [9.55, 1.652, 8.478], [7.399, 8.462, 7.347], [3.488, 10.45, 5.176], [3.406, 9.202, 8.795], [9.502, 0.118, 3.405], [5.966, 9.366, 10.218], [3.888, 4.499, 5.76], [9.769, 6.802, 7.969], [5.154, 1.857, 5.696], [9.333, 2.504, 1.965], [8.414, 4.257, 8.054], [0.402, 3.68, 4.262], [2.569, 3.947, 3.202], [5.986, 2.044, 1.194], [8.632, 5.298, 1.008], [5.922, 5.55, 7.802], [8.068, 0.161, 6.579], [0.435, 9.133, 3.066], [10.202, 3.456, 10.422], [2.401, 2.13, 5.552], [8.644, 4.706, 3.708], [1.7, 8.22, 6.715], [9.278, 7.134, 3.436], [1.809, 1.983, 9.73], [5.645, 10.696, 7.738], [6.638, 3.241, 9.732], [1.466, 0.962, 3.489], [5.683, 4.922, 0.792]], "O": [[4.02, 3.096, 10.706], [4.884, 0.877, 3.346], [1.163, 7.435, 1.081], [6.876, 7.41, 1.075], [3.223, 6.321, 7.83], [9.147, 2.351, 4.907], [5.573, 9.438, 1.958], [4.039, 0.539, 9.838], [1.4, 7.557, 9.239], [7.351, 5.981, 9.867], [8.124, 10.121, 0.779], [8.722, 8.363, 9.791], [7.262, 1.484, 3.441], [4.142, 6.04, 3.356], [10.349, 8.251, 5.386], [2.965, 9.057, 2.376], [4.247, 7.604, 0.386], [8.141, 10.726, 9.241], [6.131, 10.091, 5.122], [1.471, 10.131, 0.633], [5.277, 3.541, 3.474], [1.658, 4.746, 10.472]], "Si": [[0.146, 10.724, 3.778], [9.77, 3.292, 8.643], [4.491, 5.757, 6.869], [4.918, 0.353, 4.991], [1.066, 4.948, 3.287], [7.675, 9.538, 10.266], [8.747, 6.04, 4.766], [6.497, 7.04, 6.857], [8.889, 1.674, 3.391], [9.828, 3.84, 1.095], [1.704, 2.61, 4.045], [5.575, 8.403, 0.681], [0.988, 3.468, 9.729], [5.612, 3.352, 0.165], [2.137, 0.455, 5.128], [5.88, 2.147, 2.865], [6.945, 4.718, 8.922], [0.315, 9.171, 6.42], [3.837, 2.743, 6.334], [6.803, 10.015, 6.742], [4.807, 10.096, 9.029], [3.482, 2.159, 9.436], [7.054, 5.838, 0.525], [9.746, 3.816, 4.715], [9.003, 8.28, 8.127], [4.069, 4.553, 3.964], [8.953, 5.605, 7.151], [9.121, 0.163, 7.855], [1.486, 8.875, 1.703], [2.575, 7.894, 8.167], [10.887, 7.73, 3.911], [9.331, 5.679, 2.475]]}}, "run_times": ["melt and quench on the learned potential PET-MAD-S 1.6 (with VASP's single points, to correct its pressure), 6 runs (98 to 100 atoms): 3,878 to 4,381 s each on 4 vCPUs (Intel Xeon).", "r²SCAN+rVV10 relaxation in VASP, 6 runs (98 to 100 atoms): 335 to 613 s each on 16 vCPUs (AMD EPYC, Intel Xeon).", "r²SCAN response to a field in VASP, 4 runs (98 to 100 atoms): 2,148 to 2,619 s each on 16 vCPUs (AMD EPYC).", "r²SCAN+rVV10 force constants in VASP, 4 runs (98 to 100 atoms): 523 to 954 s each on 16 vCPUs (AMD EPYC).", "r²SCAN+rVV10 elastic constants in VASP, 6 runs (98 to 100 atoms): 853 to 1,422 s each on 16 vCPUs (AMD EPYC, Intel Xeon).", "HSE06 levels in VASP, 4 runs (98 to 100 atoms): 208 to 302 s each on 16 vCPUs (AMD EPYC, Intel Xeon).", "r²SCAN+U levels in VASP, 4 runs (98 to 100 atoms): 126 to 173 s each on 4 vCPUs (AMD EPYC, Intel Xeon).", "r²SCAN+U optical spectrum in VASP, 4 runs (98 to 100 atoms): 501 to 812 s each on 16 vCPUs (AMD EPYC, Intel Xeon)."]}